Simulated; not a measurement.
{"property": "capture of carriers at a defect's level", "host": "β-Ga₂O₃", "formula": "Ga2O3", "space_group": "C2/m", "defect": "a vacancy of O next to a vacancy of O", "symbol": "v_O–v_O", "level": "(+1/0)", "lies_on": "site 1 of O's 3 kinds (3 Ga at a mean 1.91 Å in the crystal) and site 3 of O's 3 kinds (3 Ga at a mean 1.87 Å in the crystal)", "method": "Every value is calculated by DFT, and not measured, in our plane-wave PAW DFT code. Each is under its method's name: the screened hybrid HSE06; DD-r²SCAN, which is r²SCAN with a share of 1/ε∞ = 0.265 of unscreened exact exchange; the middle-range hybrid HISS; or plain r²SCAN, whose gap is too narrow. The cell has 170 sites, on r²SCAN's lattice, with one mean-value k-point and smooth cutoffs centred on 510 eV (HSE06 and HISS) and 540 eV (DD-r²SCAN and r²SCAN). Each charge's start came from a search of many sites, shapes and spins in r²SCAN and HSE06, on an earlier build. HSE06 relaxed those starts. To find two states that a downhill path joins, one charge's structure is then given the other charge and relaxed. Each method relaxed both states at those spins, and followed each along the line through the minima, with closed shells kept unpolarised. Lower electronic states were searched for at both minima's structures, and not at the other points. The points take a looser SCF tolerance than the default, which moved a test's energy by under 0.2 meV. Where the carrier leaves its orbital on the defect, the difference of the two curves is extended as a straight line. Levels have Kumagai and Oba's correction (Phys. Rev. B 89, 195205), and count from that method's own band edges. The ions beyond the cell are added, as a second vibration that a point charge displaces, to the relaxation energies, Huang–Rhys factors, light, barriers and cross-sections. Cross-sections follow Alkauskas, Yan and Van de Walle (Phys. Rev. B 90, 075202), on each method's anharmonic curves. All take HSE06's electron–phonon coupling with the bands within 26 meV of the edge, uncorrected for the cell's charge, and a point charge's Sommerfeld factor at HSE06's harmonic mean mass. That analysis is by our own code. There is no spin–orbit coupling, dispersion term, vibrational entropy or narrowing of the gap by vibrations.", "lab_check": {"result": "This kind missed most of the marks that were set before it was compared with measurements. Only its levels passed. The figures are HSE06's, mostly for Si, Ge and GaN, and no gate oxide or silicon nitride was checked.", "levels": "Passed in HSE06 and DD-r²SCAN, and missed in the other two. 55 of 57 were found, and missed by 0.13 eV on average (10% of the gap), and by up to 0.67. DD-r²SCAN's missed by 0.13, HISS's by 0.18 and r²SCAN's by 0.28. Differences within a host missed by 0.14 eV, which is 90% of their mean size, though those over 0.2 eV had the right sign in 93% of pairs. The only three in oxides (Ga₂O₃ and ZnO) were all about 0.4 eV too shallow (34 to 71% of their depth). HSE06's gaps of GaN and AlN are 8% too narrow, and the other hybrids' 5 to 16% too wide. Oxides' gaps may be further off.", "relaxation_energies": "Missed. 20 were too large by 0.17 eV on average (53% of the measured mean), as an offset and not a factor, and the other hybrids' were larger still. In GaN about 0.07 eV of that comes from how the measured ones are defined. Changes within a host were good to 28%, and those over 0.1 eV had the right sign in 96% of pairs. Ten phonon energies were 37% too low, largely as they leave out the ions beyond the cell.", "light": "Missed. All 16 energies were too low, by 0.45 eV on average (17%; DD-r²SCAN's missed by 12% and HISS's by 11%) and by up to 1.3 in ZnO, though changes over 0.2 eV within a host all had the right sign. Ten widths in GaN were within 11% on average, but their order was unreliable.", "cross_sections": "Missed badly. 30 of 44 got a value. The 16 that release under three times their relaxation energy were off by a median factor of 10, and by up to 10⁵. The other 14 were off by a median factor of about 6,000, and by up to 10¹⁰ or more, nearly all too low, as were all 7 at attractive centres.", "barriers": "Missed. The cross-sections' own had a value for only 11, which missed by 0.02 eV on average, or as much as their size. Of the 16 classical barriers on the curves, 8 were under 0.1 eV, and the rest were 0.12 to 2.3 eV. So a high barrier or a small cross-section here doesn't show that the real capture is slow."}, "known_error": "A random sample, of 69 levels of 25 defects, was repeated in HSE06 in a cell about twice as large, at one k-point. In gaps over 2 eV the levels moved by 0.3% of the gap on average, the relaxation energies by 1.5% of their mean and the barriers by 5% of theirs. In narrower gaps those were 1.3%, 7% and 27%, the last mostly in a few cases. Cross-sections typically moved under twofold, but at worst by over 10⁵ (in Ge). By the later, fuller set of those repeats, about one in nine distances between the minima, and one in seven Huang–Rhys factors, moved by 10% or more. Searching 26 crossings in all coordinates changed their barriers by about 20% of their mean, and lowered 5 by over 0.1 eV. In a small cell, VASP's HSE06 repeated 172 sums of the two relaxation energies to 0.3% of their mean in the wider gaps, and to 0.5% in the narrower. In one more it ended in another electronic state, and was 55% higher. A barrier that rests on an extended curve is rough. Searching 61 defects again, with three times the random moves, found a lower state at 7 of their 183 stable charges (4%).", "definitions": "Q is the mass-weighted distance along the straight line from the higher charge's minimum (x = 0) to the lower's (x = 1). A charge's relaxation energy is its energy at the other's structure above its own minimum. Its phonon energy is from the cell's curvature along Q about that minimum, and its Huang–Rhys factor counts the phonons in its relaxation. A barrier on the curves is the least classical energy at which the two states meet, with the carrier at its band's edge. Tunnelling or a crossing off the line can make a real activation energy far lower, and a repulsive centre's field adds to it. Marcus's is (released − λ)²/4λ, for the mean relaxation energy λ, where the two are within twofold. A capture is inverted if it releases more than the final charge's relaxation energy. Light's energies are vertical ones, between the level and that band's edge. They're given where they lie in the gap and both charges keep the carrier on the defect, and don't show that it glows. A width is at half height, for a Gaussian. It takes one vibration along the line for all those in the cell, and so is narrower than they would give wherever soft and stiff ones both take part. A cross-section is for direct capture by many phonons alone, into one final structure, and is the coefficient over √(3kT/m), with the density-of-states mass. It leaves out capture through excited or hydrogen-like states, other vibrations, Auger capture and light, so a real one can be far larger. The carrier is taken to be in its band, though many oxides trap holes by themselves. A host's atom between the sites, with an empty site beside it, has sometimes just swung aside by about 1 Å, with its bonds whole. A small v is a vacancy.", "notes_with_values_in_HSE06_unless_they_name_another_method": ["In this host HSE06 traps a hole with no defect, about 0.24 eV from its band's edge. So a defect binds one only by as much as its level is deeper than that.", "Some of these results are doubtful; see the notes after them."], "band_gap_eV": {"HSE06": 4.21, "DD-r²SCAN": 5.54, "HISS": 5.39, "r²SCAN": 3.02}, "level_above_valence_band_eV": {"HSE06": 3.28, "DD-r²SCAN": 4.1, "HISS": 3.99, "r²SCAN": 2.36}, "distance_between_the_minima_u½Å": {"HSE06": 3.89, "DD-r²SCAN": 6.36, "HISS": 6.76, "r²SCAN": 3.9}, "longest_move_of_an_atom_Å": {"HSE06": 0.29, "DD-r²SCAN": 0.69, "HISS": 0.73, "r²SCAN": 0.3}, "part_of_each_relaxation_energy_from_ions_beyond_the_cell_eV": 0.3, "states": [{"charge": 1, "net_spin_μB": 1, "structure_in_HSE06": "A 3-fold site of O is empty. A 3-fold site of O is empty. The two empty sites are 2.95 Å apart.", "relaxation_energy_eV": {"HSE06": 1.14, "DD-r²SCAN": 1.65, "HISS": 1.72, "r²SCAN": 1.08}, "phonon_energy_meV": {"HSE06": 22, "DD-r²SCAN": 26, "HISS": 27, "r²SCAN": 21}, "Huang_Rhys_factor": {"HSE06": 42.0, "DD-r²SCAN": 55.0, "HISS": 57.0, "r²SCAN": 41.0}}, {"charge": 0, "net_spin_μB": 0, "structure_in_HSE06": "A 3-fold site of O is empty. A 3-fold site of O is empty. The two empty sites are 2.95 Å apart.", "relaxation_energy_eV": {"HSE06": 1.12, "DD-r²SCAN": 1.22, "HISS": 1.32, "r²SCAN": 1.04}, "phonon_energy_meV": {"HSE06": 23, "DD-r²SCAN": 21, "HISS": 22, "r²SCAN": 22}, "Huang_Rhys_factor": {"HSE06": 40.0, "DD-r²SCAN": 48.0, "HISS": 51.0, "r²SCAN": 37.0}}], "electron_capture": {"reaction": "v_O–v_O(+1) + e⁻ → v_O–v_O(0)", "centre": "attractive", "energy_released_eV": {"HSE06": 0.93, "DD-r²SCAN": 1.44, "HISS": 1.4, "r²SCAN": 0.66}, "barrier_on_the_curves_eV": {"HSE06": 0.01, "DD-r²SCAN": 0.02, "HISS": 0.0, "r²SCAN": 0.04}, "Marcus's_barrier_eV": {"HSE06": 0.01, "DD-r²SCAN": 0.0, "HISS": 0.0, "r²SCAN": 0.04}, "emitted_light_eV": {"DD-r²SCAN": 0.22, "HISS": 0.08}, "absorbed_light_that_frees_the_carrier_eV": {"HSE06": 2.08, "DD-r²SCAN": 3.09, "HISS": 3.12, "r²SCAN": 1.73}, "direct_multiphonon_cross_section_at_300_K_cm²": {"HSE06": 1.3e-13, "r²SCAN": 3.7e-14}, "in_HSE06": {"coupling_eV_per_u½Å": 0.036, "coupling_taken_at": "v_O–v_O(0)", "Sommerfeld_factor_at_300_K": 7.7, "coefficient_at_300_K_cm³_per_s": 2.8e-06, "cross_section_cm²": {"150 K": 2.8e-13, "450 K": 7.7e-14}, "its_activation_energy_near_300_K_eV": -0.03}}, "hole_capture": {"reaction": "v_O–v_O(0) + h⁺ → v_O–v_O(+1)", "centre": "neutral", "energy_released_eV": {"HSE06": 3.28, "DD-r²SCAN": 4.1, "HISS": 3.99, "r²SCAN": 2.36}, "barrier_rests_on_an_extended_curve_in": "HSE06", "barrier_on_the_curves_eV": {"DD-r²SCAN": "not found, as too few points count", "HISS": "not found, as too few points count"}, "Marcus's_barrier_eV": {"HSE06": 1.01, "DD-r²SCAN": 1.24, "HISS": 1.0, "r²SCAN": 0.4}, "emitted_light_eV": {"HSE06": 2.13, "DD-r²SCAN": 2.45, "HISS": 2.27, "r²SCAN": 1.29}, "its_width_at_0_K_eV": {"HSE06": 0.47, "DD-r²SCAN": 0.45, "HISS": 0.45, "r²SCAN": 0.46}, "absorbed_light_that_frees_the_carrier_eV": {"DD-r²SCAN": 5.32, "HISS": 5.31}, "direct_multiphonon_cross_section_at_300_K_cm²": {"HSE06": "under 1e-24", "r²SCAN": 2.7e-20}, "in_HSE06": {"coupling_eV_per_u½Å": 0.0051, "coupling_taken_at": "v_O–v_O(+1)", "Sommerfeld_factor_at_300_K": 1.0}}, "agreement_between_methods": {"the_level_lies": {"in the gap's upper half": "HSE06, DD-r²SCAN, HISS and r²SCAN"}, "the_lower_barrier_on_the_curves_is": {"the electron's": "HSE06 and r²SCAN"}, "the_electron's_capture_is": {"not inverted": "HSE06 and r²SCAN", "inverted": "DD-r²SCAN and HISS"}, "the_hole's_capture_is": {"inverted": "HSE06, DD-r²SCAN, HISS and r²SCAN"}, "range_of_λ_among_the_hybrids_as_percent_of_its_mean": 28}, "atoms_in_HSE06": {"orbital_that_takes_the_carrier": "By Löwdin's projections at x = 0.5 and one k-point, which can make like atoms differ, it has 31% on Ga2 (mostly p), 14% on Ga1 (mostly p), 9% on Ga5 (mostly p) and 9% on Ga3 (mostly p), and 2% on the half of the atoms that is furthest from the defect.", "bonds_and_near_distances_that_change_most_Å_from_+1_to_0": ["Ga5–Ga2 3.568 → 3.088", "Ga2–Ga3 3.342 → 2.990", "Ga4–Ga1 3.373 → 3.157", "Ga5–O5 1.945 → 2.089", "O4–Ga3 1.953 → 2.059", "Ga2–O3 1.923 → 2.004", "Ga2–Ga1 2.564 → 2.622", "O1–Ga6 2.180 → 2.131", "Ga1–O2 1.915 → 1.961"], "shortest_distances_between_a_vacancy's_neighbours_Å": ["Ga–Ga 2.56 → 2.62 (3.04 in the perfect crystal)", "Ga–Ga 3.34 → 2.99 (3.30 in the perfect crystal)", "Ga–Ga 3.28 → 3.07 (3.04 in the perfect crystal)", "Ga–Ga 3.37 → 3.16 (3.33 in the perfect crystal)", "Ga–Ga 3.57 → 3.09 (3.30 in the perfect crystal)", "Ga–Ga 3.42 → 3.50 (3.33 in the perfect crystal)"], "columns": "atom | place at x = 0, in Å from the defect's middle | move to x = 1, in Å | moments at x = 0 and 1, in μB | Bader charges likewise", "nearest_atoms": ["Ga1 | 0.23 2.03 -0.72 | -0.11 -0.06 -0.04 | 0.13 0.00 | 1.43 1.18", "Ga2 | 0.27 -0.53 -0.71 | 0.07 -0.09 0.27 | 0.28 0.00 | 0.83 0.72", "Ga3 | 0.35 0.88 2.31 | 0.03 -0.09 -0.12 | 0.10 0.00 | 1.93 1.84", "Ga4 | -2.82 0.77 -1.40 | 0.09 0.00 0.01 | 0.04 0.00 | 1.96 1.91", "Ga5 | 0.32 -2.40 2.33 | 0.04 0.12 -0.16 | 0.10 0.00 | 1.94 1.80", "O1 | 2.22 -2.24 2.82 | 0.03 -0.01 0.01 | 0.01 0.00 | -1.35 -1.35", "O2 | 1.60 2.26 -2.04 | -0.01 0.01 0.00 | 0.01 0.00 | -1.34 -1.34", "O3 | 1.61 -0.76 -2.07 | -0.01 0.00 0.07 | 0.01 0.00 | -1.34 -1.34", "O4 | 0.21 2.30 3.65 | 0.00 -0.03 -0.04 | 0.00 0.00 | -1.35 -1.35", "O5 | 0.20 -3.83 3.64 | 0.01 0.03 -0.05 | 0.00 0.00 | -1.35 -1.35", "Ga6 | 2.09 -3.83 4.31 | -0.01 0.02 -0.04 | 0.00 0.00 | 2.05 2.05"]}, "curves_in_HSE06": {"columns": "x | Q in u½Å | the cell's energy in eV above its own minimum, of v_O–v_O(+1) | of v_O–v_O(0). Brackets mark a point that the curve leaves out, as one charge's electrons are changing their state there or before it, and a dash one that wasn't obtained.", "points": ["-2.33 | -9.06 | 3.461 | –", "-1.30 | -5.07 | 1.234 | –", "-0.83 | -3.25 | 0.591 | (2.012)", "-0.40 | -1.58 | 0.141 | (1.436)", "0.00 | 0.00 | 0.000 | 0.825", "0.25 | 0.97 | 0.055 | 0.486", "0.50 | 1.95 | 0.217 | 0.224", "0.75 | 2.92 | 0.482 | 0.058", "1.00 | 3.89 | 0.848 | 0.000", "1.39 | 5.41 | 1.603 | 0.154", "1.76 | 6.86 | 2.531 | 0.620", "2.13 | 8.28 | (3.676) | 1.425", "2.48 | 9.67 | (5.146) | 2.637"]}, "host_crystal": {"primitive_cell_Å": ["0.0000 3.0398 0.0000", "-1.3888 0.0000 5.6410", "6.1283 -1.5199 0.0022"], "supercell_matrix": [[-2, -2, -1], [-4, 1, 0], [1, -1, -2]], "nearest_image_Å": 12.6, "means_over_directions_in_r²SCAN": {"optical_permittivity": 3.78, "static_permittivity": 11.0, "mean_longitudinal_optical_phonon_meV": 80}, "masses_of_one_band_and_valley_in_HSE06": {"electron": {"density_of_states": 0.27, "harmonic_mean": 0.27}, "hole": {"density_of_states": 3.7, "harmonic_mean": 3.6}}}, "notes_on_the_results": {"notes_with_values_in_HSE06_unless_they_name_another_method": ["v_O–v_O(+1) is never the lowest charge (a negative U), by at least 0.50 eV: +2 and 0 are equal at 2.95 eV from the valence band's edge, though their lowest states and its own aren't all on one kind of site.", "This v_O–v_O(0) lies 0.83 eV above the lowest that was found at that charge, which lies on site 3 of O's 3 kinds (3 Ga at a mean 1.87 Å in the crystal) and site 3 of O's 3 kinds (3 Ga at a mean 1.87 Å in the crystal). The level between the two charges' lowest states, which needs a change of site, is at 2.45 eV from the valence band's edge.", "In DD-r²SCAN and HISS an atom ended over 0.25 Å from its start, so the values are for another structure than HSE06's.", "In DD-r²SCAN and HISS an atom moves by over 0.6 Å, so one straight vibration describes the change only roughly."]}, "run_times": ["HSE06 relaxation and search for lower electronic states in our DFT code, 3 runs (168 atoms): 23 to 27 s each on one H200.", "HSE06 relaxation and search for lower electronic states in our DFT code (168 atoms): 34 s on one H100.", "HSE06 in our DFT code: both charges' relaxations, the points of both curves, and the searches for lower electronic states (168 atoms): 182 s on one H200.", "HSE06 relaxation of the perfect supercell, and band edges in the primitive cell, in our DFT code (170 atoms): 19 s on one H200.", "HSE06 electron–phonon couplings with the band edges in our DFT code (168 atoms): 152 s on one H100.", "DD-r²SCAN in our DFT code: both charges' relaxations, the points of both curves, and the searches for lower electronic states (168 atoms): 273 s on one H100.", "DD-r²SCAN relaxation of the perfect supercell, and band edges in the primitive cell, in our DFT code (170 atoms): 17 s on one H200.", "HISS in our DFT code: both charges' relaxations, the points of both curves, and the searches for lower electronic states (168 atoms): 308 s on one H200.", "HISS relaxation of the perfect supercell, and band edges in the primitive cell, in our DFT code (170 atoms): 51 s on one H200.", "r²SCAN in our DFT code: both charges' relaxations, the points of both curves, and the searches for lower electronic states (168 atoms): 575 s on 32 vCPUs (AMD EPYC).", "r²SCAN relaxation of the perfect supercell, and band edges in the primitive cell, in our DFT code (170 atoms): 20 s on 32 vCPUs (AMD EPYC)."]}